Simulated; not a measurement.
{"formula": "BiSb3Te6", "space_group": "R-3m", "property": "point defect", "of": {"defect": "interstitial Bi"}, "method": {"name": "r²SCAN+rVV10 supercell at one k-point, searched from several starting structures in PBEsol, corrected for its size, and set against HSE06's band edges", "program": "VASP 6.6.1, with our DFT code for the band edges and the permittivity, and pydefect 0.10.1 for the correction", "known_error": "This sort of defect wasn't checked systematically, but donors' levels deeper than 0.1 eV were 0.4 eV from measured ones on average, and anion vacancies' 0.6 eV; formation energies were 0.5 eV off for Schottky and Frenkel pairs, nearly all in halides, and a like calculation of neutral oxygen vacancies was 0.8 eV off."}, "notes": ["Only its likeliest places were calculated, so a lower one may have been missed. Only the nearest neighbours are listed, so longer bonds may be left out.", "The remaining notes are on the crystal's structure and ground state.", "The ground state's band edges weren't searched for again with spin–orbit coupling, so its gap with that may be too wide. The ground state's two gaps alone don't show whether spin–orbit coupling has inverted the bands.", "Without spin–orbit coupling, the gap in r²SCAN+rVV10 of a compound of Pb, Bi or Po can be far wider than the real one, as it is in PbTe and Bi₂Te₃.", "With spin–orbit coupling a gap in r²SCAN+rVV10 is usually too narrow, unless the bands are inverted, so it needn't be nearer the real one than the gap without."], "caution": "Some of these results are doubtful; see the notes after them.", "structure": {"cell": {"a": 8.628, "c": 31.106}, "sites": [["Bi", "6c", 0, 0, 0.3984], ["Sb", "18h", 0.1659, 0.8341, 0.9363], ["Te", "3a", 0, 0, 0], ["Te", "6c", 0, 0, 0.2162], ["Te", "9e", 0.5, 0, 0], ["Te", "18h", 0.1621, 0.8379, 0.1192]], "relaxed_in": "r²SCAN+rVV10", "starting_structure": "an ordered model of a disordered alloy, made by putting other elements into a structure from the Materials Project or the Crystallography Open Database and relaxing it with the learned potential PET-OMat"}, "values": {"host_band_gap_eV": 0.52, "stable_charges": [3, 1], "further_charges_may_be_stable": true, "transition_levels": [{"charges": "+3/+1", "above_valence_band_eV": 0.51, "below_conduction_band_eV": 0.01}], "formation_energy_with_fermi_level_at_valence_band_top_eV": {"+3": 1.18, "+1": 2.2}, "formation_energy_with_fermi_level_in_mid_gap_eV": 1.96, "growth_for_these_energies": {"favours_the_defect": "most", "chemical_potentials_from_elements_at_0_K_eV": {"Bi": -0.34}, "in_equilibrium_with": ["elemental Sb", "solid Bi₂Te₃ from the Materials Project"]}, "opposite_growth": {"chemical_potentials_from_elements_at_0_K_eV": {"Bi": -0.71}, "in_equilibrium_with": ["elemental Te", "solid Sb₂Te₃ from the Materials Project"], "adds_to_formation_energy_eV": 0.37}}, "ground_state": {"method": "r²SCAN+rVV10", "program": "our DFT code", "energy_above_hull_meV_per_atom": 0, "magnetic_order": "none"}, "notes_on_the_results": {"notes": ["Charges from +3 to +1 were calculated, in a supercell of 60 atoms whose images lie 11.5 Å apart. There, at one mean-value k-point, away from Γ, VASP relaxed 13 defect structures with PBEsol, and then, with r²SCAN+rVV10, the best at each charge that the defect held. A relaxation stops, often at its first step in the second functional, once it is predicted to gain under 4 meV more in the first or 8 meV in the second, and that gain is counted. One that runs out of steps may have up to 50 meV left. The size correction (after Kumagai and Oba) uses a static permittivity of 26 to 154 by axis, from our DFT code's perturbation theory with r²SCAN. That functional gives this crystal a direct gap of only 0.39 eV, so the permittivity is a rough one, from a coarse k-mesh that avoids the points of high symmetry.", "Aligned by the mean electrostatic potential, HSE06's valence-band top lies 0.12 eV below r²SCAN+rVV10's, and its conduction-band bottom 0.04 eV above r²SCAN+rVV10's, whose gap is 0.36 eV with the supercell's settings. These values leave out spin–orbit coupling, which narrows the ground state's gap by 0.20 eV. Unless it is said below, a deep level stays put while those edges move, so its depth changes by that edge's shift.", "The level (+3/+1) takes more than one electron at once, but there the charge +2 lies 0.00 eV higher by a hydrogen-like estimate, so near that a negative U isn't shown.", "At a charge of +3, it has 6 Te at 3.06 to 3.10 Å and 2 Bi at 3.52 Å. At a charge of +1, it has 6 Te at 2.99 to 3.34 Å and 1 Bi at 3.02 Å.", "From its element at 0 K, whatever else that would form, it costs 0.34 eV less.", "No run was made at a negative charge, since the search stops where PBEsol shows no level of the defect's own for more electrons, so such a state isn't ruled out.", "No charge more negative than +1 was calculated. The defect may rearrange again to take more carriers, so which of those are stable isn't known.", "These numbers aren't settled, and are only for information. With the Fermi level at the valence-band top, the formation energy came out at 2.72 eV at a charge of 0. Counted from the valence-band top, the runs put the level (+1/0) at 0.52 eV."]}, "run_times": {"this_property": ["Our DFT code, r²SCAN single point (20 atoms, 16 k-points): 11 s on 4 vCPUs (AMD EPYC).", "Our DFT code, r²SCAN single point (20 atoms, 108 k-points): 8 s on 16 vCPUs (AMD EPYC).", "Our DFT code, r²SCAN single point with band energies, 3 runs (20 atoms, 49 k-points): from 10 s (bands at 14 k-points) to 16 s (bands at 39 k-points) on 16 vCPUs (AMD EPYC), summing to 37 s.", "Our DFT code, r²SCAN single point with band energies (20 atoms, 36 k-points, bands at 4 k-points): 14 s on 4 vCPUs (AMD EPYC).", "Our DFT code, HSE06 single point with band energies (20 atoms, 25 k-points, bands at 5 k-points): 3.6 min on 32 vCPUs (AMD EPYC).", "Our DFT code, r²SCAN DFPT permittivity and Born charges with their ground state (20 atoms, 16 k-points): 5.5 min on 16 vCPUs (AMD EPYC).", "Our DFT code, r²SCAN DFPT Γ-point phonons with their ground state (20 atoms, 16 k-points): 32 min on 16 vCPUs (AMD EPYC).", "pydefect, finite-size charge corrections, 16 runs: 2 to 4 s each on 4 vCPUs, summing to 38 s.", "Its runs, timed or not, include those on the perfect crystal, and any on an element, but not those behind its hull of competing phases."]}}